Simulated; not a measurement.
{"material": "amorphous SiO₂/largely crystalline HfO₂ with an oxide layer of 75% Lu and 25% Gd", "family": "dipole layers between amorphous silica and largely crystalline hafnia", "design": {"dopant": "Lu", "codopant": "Gd", "share": 25}, "added_cations_1e14_per_cm2": {"Gd": 1.81, "Lu": 5.44}, "method": "Learned potentials made this structure. NEP89 quenched the two films, and PET-MAD relaxed them, and then, with every mass set to 25 u, melted the middle of the stack at 5000 K, held it at 3200 K for 4.5 ps, cooled it to 1400 K in 9 ps and then to 100 K, and relaxed it. r²SCAN in VASP at 420 eV (PAW, Γ point, dipole correction) then relaxed it for up to 12 steps, towards 0.12 eV/Å. Atoms tagged 0 stayed where the potentials put them, and those tagged 2 moved as one body. A threshold shift is the vacuum step of a blank, which is the same stack with a layer of HfO₂, less this stack's. The learned potential is poor for open 4f shells, so it melted Y in place of Gd, and only the DFT relaxation tells the two apart. There Gd is trivalent, with its 4f electrons held in the core, so their levels are left out of the gap. Our DFT code has no PAW file of Eu, Gd or Yb with 4f in the core, so VASP calculated these cells. The undoped ones are our DFT code's.", "check_against_measurements": "This method missed its check: for six elements, differences between mean shifts were 0.32 V off, where 0.25 was allowed and predicting no change gives 0.44. That supports a large change's direction, and not its size. The other quantities are unchecked. Measured with Gd alone, in other stacks: about −0.35 V from a cap of unknown dose, though +0.11 V without the gate's silicon overlayer (Caraveo-Frescas et al., Applied Physics Letters, 2012). No measured shift was compared for Lu.", "limits": "There is no silicon channel, gate metal or fixed charge, and the layer was put at the interface by hand. The potentials have no explicit long-range electrostatics. PET-MAD's energies favour large dipoles more than r²SCAN's do, so it probably exaggerates differences between layers. The slab's free faces can set its gap. The melt's height is fixed by an assumed volume for each oxide, which the added thickness mostly repeats.", "note": "This is one small glass. Its step scatters from glass to glass by 0.6 to 1.2 V, depending on the layer, so only the mean of many is a prediction. A state's shares are of its weight inside VASP's PAW spheres, and another division would give other shares.", "zero_of_the_shifts": "The blank only adds HfO₂ to HfO₂, which should shift nothing, yet its vacuum step lies 0.26 ± 0.05 V from that of the stack with no layer, for an unknown cause. So the zero of these shifts is unsure by about that much, and those from the blank were mostly more negative than the measured ones.", "threshold_shift_of_all_cells_V": {"mean": -0.373, "standard_error": 0.072, "cells": 128, "mean_from_the_stack_with_no_layer": -0.108}, "r2SCAN": {"vacuum_step_hafnia_less_silica_eV": -1.552, "slab_gap_eV": 4.222, "highest_filled_state_shares": {"O": 0.98, "Si": 0.01, "Hf": 0.0, "Gd": 0.0, "Lu": 0.02}, "lowest_empty_state_shares": {"O": 0.19, "Si": 0.0, "Hf": 0.37, "Gd": 0.37, "Lu": 0.07}, "threshold_shift_V": 0.058, "largest_force_left_eV_per_angstrom": 0.127, "dopants": {"Gd": {"effective_coordination_number": 4.64, "oxygen_bond_angstrom": 2.225, "share_of_its_oxygens_on_Si": 0.11, "share_of_its_oxygens_on_Hf": 0.78}, "Lu": {"effective_coordination_number": 4.97, "oxygen_bond_angstrom": 2.16, "share_of_its_oxygens_on_Si": 0.5, "share_of_its_oxygens_on_Hf": 0.41}}, "Si_O_Si_bridges": 44, "oxygens_on_one_Si": 8, "O_O_bonds": 0}, "HSE06_on_that_structure": {"slab_gap_eV": 5.369}, "structure_from_the_learned_potentials": {"cell_angstrom": [10.5, 10.5, 29.0], "elements": "O Si Si O O Si Si O O Si O O Si O O O O O Si O O O O O O O O O Si O O Si O O O Si Si O O O Si O O O Si O O Si O O Si Si Si O Si O O O O Si O O Si Si Si O Si Si O O O O Hf Hf O Hf Hf O O O Hf Hf O O O O O O O O O O Hf O O O Hf Hf Hf O O O O O O Hf O Hf O O O O O O O O O Hf Hf Hf O O O Hf O O O Hf O O Hf Hf Hf O O Hf O O Hf O O Hf O Hf O Gd O Gd O Lu O O Lu Lu Lu O O O O O O Lu Lu O", "tags": "10001011111010010011000010101010111011110000100001011100011010100010011012111211221212221212222112122111222112121122222121111112121121222211112211111111111111111111", "positions_angstrom": [[10.124, 10.471, 10.166], [2.773, 7.508, 6.121], [5.548, 6.995, 6.925], [3.584, 1.217, 7.866], [3.077, 1.095, 10.465], [3.217, 6.475, 8.631], [0.064, 4.923, 10.576], [3.746, 2.269, 12.898], [4.989, 10.047, 9.701], [5.823, 8.792, 13.435], [8.261, 2.386, 9.452], [2.497, 7.604, 7.72], [3.691, 0.992, 11.945], [8.548, 8.969, 5.963], [0.393, 4.509, 6.699], [9.952, 8.679, 12.032], [6.854, 7.806, 7.437], [10.115, 5.268, 9.062], [4.265, 0.948, 9.313], [4.174, 8.378, 13.83], [9.142, 8.653, 8.533], [6.147, 5.694, 6.163], [2.276, 0.732, 5.733], [8.913, 0.657, 7.5], [1.554, 4.292, 10.727], [10.33, 0.14, 5.356], [2.81, 10.455, 12.868], [8.212, 4.478, 7.407], [9.535, 10.24, 11.717], [4.796, 1.503, 5.583], [9.411, 3.981, 11.174], [2.027, 4.667, 6.653], [2.939, 6.529, 10.215], [7.927, 10.376, 12.022], [5.317, 2.129, 9.736], [0.05, 9.358, 8.954], [5.472, 3.732, 9.605], [10.146, 0.541, 13.047], [6.003, 8.732, 11.811], [1.974, 8.005, 12.289], [6.69, 4.342, 6.864], [7.545, 0.778, 5.24], [4.416, 7.71, 5.969], [2.776, 3.269, 6.243], [6.292, 10.114, 10.875], [5.593, 3.934, 8.006], [2.401, 5.958, 5.685], [9.656, 5.201, 7.515], [9.346, 6.672, 6.904], [7.434, 2.623, 12.149], [8.824, 0.057, 5.968], [2.956, 5.102, 11.04], [0.64, 7.809, 11.37], [0.906, 8.299, 9.844], [1.202, 10.078, 6.061], [2.55, 5.073, 8.141], [4.798, 6.534, 8.285], [0.139, 6.29, 11.437], [4.182, 4.319, 10.336], [6.364, 1.635, 5.996], [6.812, 4.313, 10.304], [6.475, 1.238, 7.579], [7.99, 3.285, 10.818], [3.366, 1.736, 6.35], [7.773, 1.135, 8.562], [0.888, 9.844, 7.651], [2.669, 8.918, 13.391], [8.456, 7.984, 7.229], [6.737, 3.186, 5.752], [3.174, 5.306, 12.602], [7.356, 10.497, 9.663], [1.851, 8.677, 5.467], [4.741, 3.256, 19.573], [4.619, 2.175, 23.335], [5.191, 3.606, 14.712], [8.041, 3.406, 19.629], [1.057, 8.298, 19.601], [2.868, 1.027, 23.759], [7.412, 1.932, 15.184], [6.383, 2.076, 20.08], [2.866, 10.093, 22.231], [6.372, 10.091, 22.23], [1.762, 9.082, 14.712], [4.619, 3.428, 21.753], [6.435, 7.539, 14.312], [6.371, 8.718, 23.7], [9.869, 8.717, 23.711], [8.13, 8.68, 21.748], [4.62, 10.108, 18.236], [2.867, 6.279, 23.76], [6.344, 9.832, 20.144], [4.619, 0.704, 21.944], [9.866, 4.837, 22.236], [8.118, 5.956, 21.94], [6.37, 1.026, 23.758], [2.78, 9.779, 20.047], [8.157, 8.406, 19.576], [4.618, 7.426, 23.332], [2.917, 5.874, 18.287], [1.111, 8.68, 21.748], [8.121, 3.43, 21.751], [9.824, 9.9, 19.998], [2.902, 7.273, 19.756], [8.34, 1.824, 18.412], [1.118, 0.707, 21.942], [2.866, 4.839, 22.238], [4.618, 5.953, 21.945], [1.283, 3.306, 19.654], [6.382, 4.677, 20.087], [6.37, 3.468, 23.706], [2.57, 0.971, 16.37], [8.121, 0.707, 21.939], [7.853, 7.259, 17.702], [9.828, 7.346, 19.705], [1.118, 3.428, 21.756], [2.865, 8.719, 23.699], [6.369, 6.278, 23.758], [8.121, 2.174, 23.333], [6.369, 4.84, 22.235], [6.334, 5.944, 18.315], [4.62, 8.678, 21.748], [4.659, 4.682, 18.096], [9.788, 6.292, 15.552], [6.456, 0.669, 18.621], [4.548, 7.23, 17.67], [10.122, 0.43, 16.064], [9.908, 4.096, 20.025], [8.12, 7.426, 23.331], [0.759, 1.635, 18.704], [9.864, 3.466, 23.709], [9.782, 0.428, 18.102], [2.688, 0.535, 18.231], [1.115, 7.427, 23.332], [2.925, 4.61, 20.084], [9.866, 6.274, 23.76], [9.869, 10.088, 22.233], [9.869, 1.023, 23.76], [1.116, 5.954, 21.944], [4.564, 8.572, 19.598], [3.102, 2.096, 19.466], [6.25, 10.174, 14.15], [7.968, 7.041, 15.719], [2.869, 3.468, 23.711], [1.118, 2.173, 23.338], [7.987, 9.838, 18.083], [0.791, 4.814, 16.062], [8.786, 8.78, 15.38], [0.372, 8.369, 16.147], [6.344, 5.739, 16.16], [3.222, 3.921, 14.115], [1.021, 9.599, 17.984], [5.401, 2.187, 17.771], [8.42, 0.191, 14.462], [6.03, 2.009, 13.501], [6.438, 3.385, 16.354], [6.298, 7.376, 19.752], [7.68, 4.413, 17.927], [2.875, 5.567, 15.762], [1.292, 3.171, 14.776], [5.311, 0.634, 11.882], [1.52, 4.334, 17.981], [1.253, 1.018, 14.735], [4.611, 6.781, 15.52], [1.336, 7.034, 17.676]]}, "structure_after_r2SCAN": {"cell_angstrom": [10.5, 10.5, 29.0], "elements": "O Si Si O O Si Si O O Si O O Si O O O O O Si O O O O O O O O O Si O O Si O O O Si Si O O O Si O O O Si O O Si O O Si Si Si O Si O O O O Si O O Si Si Si O Si Si O O O O Hf Hf O Hf Hf O O O Hf Hf O O O O O O O O O O Hf O O O Hf Hf Hf O O O O O O Hf O Hf O O O O O O O O O Hf Hf Hf O O O Hf O O O Hf O O Hf Hf Hf O O Hf O O Hf O O Hf O Hf O Gd O Gd O Lu O O Lu Lu Lu O O O O O O Lu Lu O", "tags": "10001011111010010011000010101010111011110000100001011100011010100010011012111211221212221212222112122111222112121122222121111112121121222211112211111111111111111111", "positions_angstrom": [[10.143, 10.487, 10.122], [2.773, 7.508, 6.121], [5.548, 6.995, 6.925], [3.584, 1.217, 7.866], [3.054, 1.025, 10.369], [3.217, 6.475, 8.631], [0.049, 4.902, 10.572], [3.719, 2.194, 12.788], [5.004, 10.006, 9.573], [5.829, 8.738, 13.254], [8.272, 2.379, 9.441], [2.497, 7.604, 7.72], [3.646, 0.92, 11.846], [8.548, 8.969, 5.963], [0.393, 4.509, 6.699], [9.948, 8.678, 11.977], [6.854, 7.806, 7.437], [10.115, 5.268, 9.062], [4.284, 0.925, 9.264], [4.189, 8.352, 13.632], [9.142, 8.653, 8.533], [6.147, 5.694, 6.163], [2.276, 0.732, 5.733], [8.913, 0.657, 7.5], [1.551, 4.306, 10.754], [10.33, 0.14, 5.356], [2.736, 10.395, 12.733], [8.212, 4.478, 7.407], [9.539, 10.236, 11.646], [4.796, 1.503, 5.583], [9.406, 3.949, 11.181], [2.027, 4.667, 6.653], [2.953, 6.519, 10.217], [7.941, 10.354, 11.982], [5.318, 2.107, 9.739], [0.05, 9.358, 8.954], [5.469, 3.715, 9.6], [10.178, 0.552, 12.932], [6.05, 8.652, 11.638], [1.955, 7.906, 12.222], [6.69, 4.342, 6.864], [7.545, 0.778, 5.24], [4.416, 7.71, 5.969], [2.776, 3.269, 6.243], [6.263, 10.049, 10.757], [5.593, 3.934, 8.006], [2.401, 5.958, 5.685], [9.656, 5.201, 7.515], [9.346, 6.672, 6.904], [7.406, 2.548, 12.094], [8.824, 0.057, 5.968], [2.972, 5.094, 11.035], [0.608, 7.771, 11.324], [0.897, 8.268, 9.811], [1.202, 10.078, 6.061], [2.55, 5.073, 8.141], [4.798, 6.534, 8.285], [0.067, 6.27, 11.432], [4.168, 4.288, 10.315], [6.364, 1.635, 5.996], [6.813, 4.295, 10.295], [6.475, 1.238, 7.579], [7.985, 3.263, 10.804], [3.366, 1.736, 6.35], [7.773, 1.135, 8.562], [0.888, 9.844, 7.651], [2.668, 8.859, 13.269], [8.456, 7.984, 7.229], [6.737, 3.186, 5.752], [3.239, 5.279, 12.598], [7.372, 10.473, 9.63], [1.851, 8.677, 5.467], [4.756, 3.2, 19.208], [4.637, 2.11, 22.938], [5.223, 3.523, 14.502], [8.065, 3.365, 19.262], [1.109, 8.234, 19.233], [2.886, 0.962, 23.362], [7.401, 1.855, 15.021], [6.402, 2.024, 19.71], [2.884, 10.028, 21.835], [6.389, 10.026, 21.833], [1.808, 9.024, 14.602], [4.636, 3.363, 21.356], [6.404, 7.434, 14.044], [6.389, 8.653, 23.303], [9.887, 8.652, 23.314], [8.148, 8.615, 21.352], [4.638, 10.084, 17.886], [2.884, 6.214, 23.363], [6.377, 9.793, 19.751], [4.637, 0.639, 21.547], [9.884, 4.772, 21.839], [8.136, 5.891, 21.543], [6.388, 0.961, 23.361], [2.809, 9.723, 19.678], [8.151, 8.381, 19.196], [4.636, 7.361, 22.935], [2.927, 5.811, 17.927], [1.128, 8.615, 21.352], [8.139, 3.365, 21.354], [9.822, 9.885, 19.654], [2.944, 7.224, 19.392], [8.366, 1.799, 18.06], [1.136, 0.642, 21.546], [2.883, 4.774, 21.841], [4.635, 5.888, 21.548], [1.309, 3.26, 19.289], [6.401, 4.621, 19.719], [6.388, 3.403, 23.309], [2.647, 0.952, 16.043], [8.139, 0.642, 21.543], [7.829, 7.23, 17.369], [9.839, 7.36, 19.288], [1.135, 3.364, 21.359], [2.882, 8.654, 23.303], [6.386, 6.213, 23.362], [8.139, 2.109, 22.937], [6.386, 4.775, 21.838], [6.342, 5.911, 17.999], [4.638, 8.613, 21.352], [4.687, 4.649, 17.767], [9.744, 6.278, 15.222], [6.476, 0.635, 18.243], [4.574, 7.198, 17.333], [10.138, 0.328, 15.79], [9.925, 4.044, 19.662], [8.138, 7.361, 22.934], [0.786, 1.614, 18.332], [9.882, 3.401, 23.313], [9.805, 0.402, 17.822], [2.701, 0.493, 17.89], [1.133, 7.362, 22.936], [2.942, 4.556, 19.714], [9.883, 6.209, 23.364], [9.887, 10.023, 21.837], [9.886, 0.958, 23.364], [1.134, 5.889, 21.548], [4.582, 8.523, 19.209], [3.116, 2.058, 19.102], [6.24, 10.096, 14.02], [7.929, 6.971, 15.395], [2.886, 3.404, 23.314], [1.136, 2.108, 22.941], [8.022, 9.812, 17.716], [0.718, 4.775, 15.744], [8.686, 8.722, 15.082], [0.27, 8.344, 15.886], [6.331, 5.672, 15.864], [3.25, 3.813, 14.02], [1.053, 9.577, 17.681], [5.412, 2.167, 17.451], [8.416, 0.148, 14.287], [5.995, 1.879, 13.386], [6.478, 3.372, 16.11], [6.303, 7.341, 19.414], [7.732, 4.413, 17.598], [2.897, 5.485, 15.58], [1.292, 3.089, 14.533], [5.256, 0.513, 11.796], [1.514, 4.314, 17.656], [1.253, 0.976, 14.495], [4.608, 6.681, 15.223], [1.339, 6.993, 17.379]]}, "run_times": ["melt and quench of 2 cells with the learned potential PET-MAD, 64 runs (164 atoms): 4,223 to 5,994 s each on 4 vCPUs (AMD EPYC).", "r²SCAN relaxation in VASP, 128 runs (164 atoms): 2,207 to 19,687 s each on 16 vCPUs (AMD EPYC, Intel Xeon).", "HSE06 single point in VASP, 4 runs (164 atoms): 1,446 to 2,193 s each on 16 vCPUs (AMD EPYC)."]}